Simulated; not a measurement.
{"formula": "FeTaSe3", "space_group": "P2_1/m", "property": "electric field gradients and quadrupole couplings", "method": {"name": "r²SCAN+rVV10", "program": "dft", "known_error": "In our tests on 74 crystals, none a known magnet or with a U, 83 quadrupole couplings lay typically 10% from the measured ones, but small ones can be far off, and in four salts with nearly degenerate d orbitals Fe's Mössbauer splittings were mostly 1.6 to 3 times too large."}, "notes": ["The gradients are for atoms at rest. Vzz is the tensor's principal value of largest size. A coupling is the size of eQVzz/h, for the isotope's tabulated quadrupole moment Q (Stone, IAEA, INDC(NDS)-0833, 2021). A site's number counts its element's sites in the structure's order.", "Spin–orbit coupling is left out, which can move the gradients at and beside Ta. In our tests it moved some heavy elements' by next to nothing, and Bi's in Bi₂Se₃ by over half.", "The gradients are those of the magnetic state, whose order, uneven filling of the orbitals or slight distortion can give a site a gradient or an asymmetry that the structure's symmetry forbids. Where it makes a site's atoms differ, the largest is given. An NQR line leaves out the hyperfine field of that order, which would split it.", "The remaining notes are on the crystal's structure and ground state.", "A non-collinear magnetic order, of which none was calculated, may be lower.", "r²SCAN+rVV10 can give a metal moments that are too large, or that the real one lacks, and can choose the wrong order."], "caution": "Some of these results are doubtful; see the notes after them.", "structure": {"cell": {"a": 6.998, "b": 3.51, "c": 9.862, "beta": 115.47}, "sites": [["Fe", "2e", 0.04, 0.25, 0.4051], ["Ta", "2e", 0.9627, 0.25, 0.812], ["Se", "2e", 0.2211, 0.25, 0.6794], ["Se", "2e", 0.3206, 0.25, 0.3326], ["Se", "2e", 0.7788, 0.25, 0.0001]], "relaxed_in": "r²SCAN+rVV10", "starting_structure": "a calculated one, made by putting other elements into a structure from the Materials Project or the Crystallography Open Database and relaxing it with the learned potential PET-OMat"}, "values": {"sites": {"Fe": {"Vzz_1e21_V_per_m2": -7.81, "asymmetry": 0.22}, "Ta": {"Vzz_1e21_V_per_m2": -5.36, "asymmetry": 0.0, "Vzz_axis": "at 43° to its shortest bond (to Se)", "isotope": "181Ta", "quadrupole_coupling_size_MHz": 411, "highest_NQR_line_MHz": 88.0}, "Se1": {"Vzz_1e21_V_per_m2": -4.72, "asymmetry": 0.04}, "Se2": {"Vzz_1e21_V_per_m2": 5.71, "asymmetry": 0.84}, "Se3": {"Vzz_1e21_V_per_m2": -7.28, "asymmetry": 0.65}}}, "ground_state": {"method": "r²SCAN+rVV10", "program": "dft", "energy_above_hull_meV_per_atom": 11, "magnetic_order": "antiferromagnetic"}, "notes_on_the_results": {"notes": ["By Löwdin's projections, Ta's d orbitals hold 3.85 electrons, and dxy + dx²−y² − (dxz + dyz)/2 − dz² is +0.06, with z along the axis of Vzz. These counts move charge from anions to cations, so they compare only between sites with like neighbours, and to about 0.03 electron. A positive imbalance makes Vzz more positive, but uneven p orbitals, which aren't counted, often outweigh it.", "At Fe, Se1, Se2 and Se3, a coarser mesh of k-points may change the gradient by up to a quarter, or by 0.04 × 10²¹ V/m² where it is small.", "Where the asymmetry is near 1, Vzz's sign and axis say little.", "The remaining notes are on the crystal's structure and ground state.", "The ground state's bands, in r²SCAN+rVV10, touch or overlap only slightly, and that functional can close a real gap."]}, "run_times": {"this_property": ["r²SCAN+rVV10 single point with electric field gradients, 2 runs (10 atoms, spin-polarised): 1.9 min (840 k-points) and 6.0 min (1,836 k-points) on 16 vCPUs (AMD EPYC).", "r²SCAN+rVV10 single point (10 atoms, 480 k-points, spin-polarised): 2.1 min on 16 vCPUs (AMD EPYC).", "Together these used 2.7 vCPU-hours."]}}